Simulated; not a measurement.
{"formula": "Y6NbO12", "space_group": "R-3", "property": "infrared spectrum", "method": {"name": "r²SCAN, from the harmonic vibrations at Γ and the Born charges, with those charges from Berry phases, and with the electronic permittivity in PBEsol", "program": "dft", "known_error": "In our tests of r²SCAN on 200 measured infrared and Raman lines of 41 crystals, half of the frequencies were within 1.6% and nine in ten within 7%, soft ones worst, but no intensity was compared with a measurement; none of those tests was on a magnet."}, "notes": ["By symmetry, the optical modes are 9Ag + 9Eg, seen in Raman spectra alone; and 9Au + 9Eu, seen in infrared spectra alone.", "Only a few kinds of bond are examined in naming a mode's motion, so it may also stretch others.", "The magnetic order has less symmetry than the atoms, and the modes are averaged over its domains, so any splitting that it causes is left out.", "The lines are at their harmonic, transverse frequencies. Stability away from Γ wasn't calculated. Intensities are areas, averaged over directions and for a mole of the formula as it's written. A relative one has the largest as 100, and is null where symmetry forbids the line. Brackets give the direction of the field that is absorbed. Only the main shares of the kinetic energy are given.", "The remaining notes are on the crystal's structure and ground state.", "Where the moments lie on non-metals, the gap in r²SCAN can be far narrower than a hybrid functional's.", "r²SCAN can choose the wrong magnetic order, or give one to a crystal that really has none."], "caution": "Some of these results are doubtful; see the notes after them.", "values": {"infrared_active_lines": 18, "strongest_line_cm-1": 329, "its_intensity_km_per_mol": 5360, "total_intensity_km_per_mol": 19023, "highest_polar_longitudinal_frequency_cm-1": 576, "lines": [{"frequency_cm-1": 130, "symmetry": "Eg", "relative_intensity": null, "raman_active": true, "kinetic_energy": "Y 92%"}, {"frequency_cm-1": 136, "symmetry": "Au (∥ c)", "relative_intensity": 0, "raman_active": false, "kinetic_energy": "Y 87%"}, {"frequency_cm-1": 146, "symmetry": "Eu (⊥ c)", "relative_intensity": 8, "raman_active": false, "kinetic_energy": "Y 74%, Nb 19%"}, {"frequency_cm-1": 155, "symmetry": "Ag", "relative_intensity": null, "raman_active": true, "kinetic_energy": "Y 94%"}, {"frequency_cm-1": 165, "symmetry": "Ag", "relative_intensity": null, "raman_active": true, "kinetic_energy": "Y 96%"}, {"frequency_cm-1": 182, "symmetry": "Eu (⊥ c)", "relative_intensity": 6, "raman_active": false, "kinetic_energy": "Y 47%, O 39%"}, {"frequency_cm-1": 185, "symmetry": "Eg", "relative_intensity": null, "raman_active": true, "kinetic_energy": "Y 94%"}, {"frequency_cm-1": 194, "symmetry": "Eu (⊥ c)", "relative_intensity": 29, "raman_active": false, "kinetic_energy": "Y 63%, O 35%"}, {"frequency_cm-1": 197, "symmetry": "Au (∥ c)", "relative_intensity": 0, "raman_active": false, "kinetic_energy": "Nb 65%, Y 25%"}, {"frequency_cm-1": 213, "symmetry": "Ag", "relative_intensity": null, "raman_active": true, "kinetic_energy": "Y 77%, O 23%"}, {"frequency_cm-1": 230, "symmetry": "Au (∥ c)", "relative_intensity": 0, "raman_active": false, "kinetic_energy": "Y 80%, O 18%"}, {"frequency_cm-1": 234, "symmetry": "Eg", "relative_intensity": null, "raman_active": true, "kinetic_energy": "O 51%, Y 49%"}, {"frequency_cm-1": 271, "symmetry": "Eu (⊥ c)", "relative_intensity": 10, "raman_active": false, "kinetic_energy": "O 68%, Y 17%"}, {"frequency_cm-1": 278, "symmetry": "Au (∥ c)", "relative_intensity": 46, "raman_active": false, "kinetic_energy": "O 79%, Y 20%"}, {"frequency_cm-1": 279, "symmetry": "Eg", "relative_intensity": null, "raman_active": true, "kinetic_energy": "O 53%, Y 47%"}, {"frequency_cm-1": 296, "symmetry": "Ag", "relative_intensity": null, "raman_active": true, "kinetic_energy": "O 74%, Y 26%"}, {"frequency_cm-1": 320, "symmetry": "Au (∥ c)", "relative_intensity": 30, "raman_active": false, "kinetic_energy": "O 93%"}, {"frequency_cm-1": 329, "symmetry": "Eu (⊥ c)", "relative_intensity": 100, "raman_active": false, "kinetic_energy": "O 64%, Nb 22%"}, {"frequency_cm-1": 334, "symmetry": "Eg", "relative_intensity": null, "raman_active": true, "kinetic_energy": "O 90%"}, {"frequency_cm-1": 346, "symmetry": "Eu (⊥ c)", "relative_intensity": 59, "raman_active": false, "kinetic_energy": "O 82%"}, {"frequency_cm-1": 352, "symmetry": "Ag", "relative_intensity": null, "raman_active": true, "kinetic_energy": "O 100%"}, {"frequency_cm-1": 363, "symmetry": "Au (∥ c)", "relative_intensity": 14, "raman_active": false, "kinetic_energy": "O 87%"}, {"frequency_cm-1": 378, "symmetry": "Eg", "relative_intensity": null, "raman_active": true, "kinetic_energy": "O 94%"}, {"frequency_cm-1": 380, "symmetry": "Au (∥ c)", "relative_intensity": 3, "raman_active": false, "kinetic_energy": "O 92%"}, {"frequency_cm-1": 396, "symmetry": "Eu (⊥ c)", "relative_intensity": 18, "raman_active": false, "kinetic_energy": "O 86%"}, {"frequency_cm-1": 397, "symmetry": "Ag", "relative_intensity": null, "raman_active": true, "kinetic_energy": "O 99%"}, {"frequency_cm-1": 433, "symmetry": "Eg", "relative_intensity": null, "raman_active": true, "kinetic_energy": "O 99%"}, {"frequency_cm-1": 438, "symmetry": "Ag", "relative_intensity": null, "raman_active": true, "kinetic_energy": "O 98%"}, {"frequency_cm-1": 457, "symmetry": "Au (∥ c)", "relative_intensity": 6, "raman_active": false, "kinetic_energy": "O 98%"}, {"frequency_cm-1": 486, "symmetry": "Ag", "relative_intensity": null, "raman_active": true, "kinetic_energy": "O 96%"}, {"frequency_cm-1": 497, "symmetry": "Eu (⊥ c)", "relative_intensity": 4, "raman_active": false, "kinetic_energy": "O 97%"}, {"frequency_cm-1": 530, "symmetry": "Eg", "relative_intensity": null, "raman_active": true, "kinetic_energy": "O 100%"}, {"frequency_cm-1": 537, "symmetry": "Au (∥ c)", "relative_intensity": 7, "raman_active": false, "kinetic_energy": "O 96%"}, {"frequency_cm-1": 554, "symmetry": "Eu (⊥ c)", "relative_intensity": 17, "raman_active": false, "kinetic_energy": "O 98%"}, {"frequency_cm-1": 603, "symmetry": "Eg", "relative_intensity": null, "raman_active": true, "kinetic_energy": "O 99%", "motion": "stretches Nb–O"}, {"frequency_cm-1": 745, "symmetry": "Ag", "relative_intensity": null, "raman_active": true, "kinetic_energy": "O 100%", "motion": "stretches Nb–O"}]}, "structure": {"cell": {"a": 9.787, "c": 9.3}, "sites": [["Y", "18f", 0.0515, 0.2609, 0.6499], ["Nb", "3a", 0, 0, 0], ["O", "18f", 0.0402, 0.2255, 0.3996], ["O", "18f", 0.0405, 0.1925, 0.8894]], "relaxed_in": "r²SCAN", "starting_structure": "a calculated one from the Alexandria database"}, "ground_state": {"method": "r²SCAN", "program": "dft", "energy_above_hull_meV_per_atom": 25, "magnetic_order": "antiferromagnetic"}, "notes_on_the_results": {"notes": ["HSE06 gave no electronic permittivity. The response to a field didn't converge with the k-points of our usual mesh, and no finer one was run. So PBEsol stood in for HSE06. In our tests PBEsol+U's value was 8 to 34% above HSE06's in seven magnets, and 81% in one with a narrow gap, so it doesn't compare well with another crystal's in HSE06.", "The Born charges, as means over directions and each element's atoms, are 3.81 for Y, 6.68 for Nb and −2.46 for O. A line's dipole needn't follow from the mean Born charges, since their principal values run from 3.08 to 4.66 for Y and from −3.95 to −1.78 for O.", "The remaining notes are on the crystal's structure and ground state.", "In its magnetic order, a distortion strains the crystal by up to 2.1% and shifts atoms by up to 0.09 Å, which is averaged out in the structure that is given."]}, "run_times": {"this_property": ["r²SCAN finite-difference Γ-point phonons with their ground state (38 atoms, 100 k-points, spin-polarised): 2.5 h on 16 vCPUs (AMD EPYC).", "r²SCAN single point with Berry-phase polarisation, 58 runs (38 atoms, 108 k-points, spin-polarised): 5.7 to 16 min each on 16 vCPUs, summing to 9.2 h.", "HSE06 single point (38 atoms, 18 k-points, spin-polarised): 12 min on 16 vCPUs (AMD EPYC).", "HSE06 DFPT permittivity and Born charges with their ground state (38 atoms, 18 k-points, spin-polarised): 71 min on 32 vCPUs (AMD EPYC).", "PBEsol single point, 2 runs (38 atoms, spin-polarised): 9 s (24 k-points) and 42 s (100 k-points) on 16 vCPUs (AMD EPYC).", "PBEsol single point with band energies, 3 runs (38 atoms, 100 k-points, spin-polarised): from 46 s (bands at 15 k-points) to 78 s (bands at 144 k-points) on 16 vCPUs (AMD EPYC), summing to 3.1 min.", "PBEsol DFPT permittivity and Born charges with their ground state (38 atoms, 100 k-points, 400-point k-mesh for the field's response in a reduced basis, spin-polarised): 28 min on 32 vCPUs (Intel Xeon).", "Together these used 245 vCPU-hours."]}}